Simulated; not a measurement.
{"formula": "VCoSi", "space_group": "F-43m", "property": "spin–orbit splittings at the band edges", "method": {"name": "r²SCAN with spin–orbit coupling", "program": "dft", "known_error": "In our tests on 11 semiconductors with no atom heavier than tellurium, r²SCAN's split-off energies were typically 5% under the measured ones (in Carrier and Wei, arXiv:cond-mat/0403409), while its gaps are usually too narrow, and its spin splittings have had only one test against measurement (Sakano et al., arXiv:1205.3005)."}, "notes": ["The bands, and so the gap, were made self-consistent with spin–orbit coupling, with no atom moved.", "The remaining notes are on the crystal's structure and ground state.", "r²SCAN puts the magnetic metals Cr, Fe and Co too low in energy beside many of their compounds, so one that has been made can seem unstable, most of all where that element is among its competing phases.", "In an intermetallic compound, boride, carbide or silicide of a transition metal, the gap in r²SCAN can be too wide as well as too narrow."], "values": {"r²SCAN_gap_without_the_coupling_eV": 0.81, "r²SCAN_gap_with_the_coupling_eV": 0.8, "valence_top_at": "W", "conduction_bottom_at": "X", "valence_spin_splitting_meV": 6, "conduction_spin_splitting_meV": 0, "conduction_spin_splitting_coefficient_α_eV_Å": "under 0.05"}, "structure": {"cell": {"a": 5.381}, "sites": [["V", "4a", 0, 0, 0], ["Co", "4c", 0.25, 0.25, 0.25], ["Si", "4b", 0.5, 0.5, 0.5]], "relaxed_in": "r²SCAN", "starting_structure": "a calculated one from the Open Quantum Materials Database"}, "ground_state": {"method": "r²SCAN", "program": "dft", "energy_above_hull_meV_per_atom": 20, "magnetic_order": "none"}, "notes_on_the_results": {"notes": ["Without the coupling, neither edge is a threefold level that lies clear of the other bands, so no split-off energy is given.", "Spins at the valence edge: the band's two branches lie 5.9 meV apart. The edge is a valley away from the k-points at which time reversal makes them meet, so it has no linear coefficient.", "Spins at the conduction edge: the band's two branches lie within 1 meV of each other. Near X they have no splitting that is linear in k, or one with a coefficient under 0.05 eV Å. The fit gives about 0.015, which is too small to be resolved here.", "The remaining notes are on the crystal's structure and ground state.", "The crystal lies 20 meV per atom above another structure of this formula, a measured one (COD 8102916) in space group Pnma."]}, "run_times": {"this_property": ["r²SCAN+SOC single point with band energies (3 atoms, 7×7×7 k-mesh, with a search for the band edges over many further k-points): 8 s on 4 vCPUs (AMD EPYC)."]}}